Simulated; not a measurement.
{"formula": "SrAgAs", "space_group": "P6_3/mmc", "property": "Bader charges", "method": {"name": "r²SCAN, with Bader's analysis of the density", "program": "our DFT code", "known_error": "In our tests on over 100 crystals, our DFT code's and VASP's mean charges of an element differed by 0.01 e in the median, and by about 0.3 e at most, in perchlorates, where our DFT code's match a calculation with all the electrons."}, "notes": ["A Bader charge is not an oxidation state: in a salt it's usually smaller, and in an alloy it also counts how the atoms share the space.", "Our own script averages the atoms' charges, and gives any maximum of the density on a bond between two like atoms of a non-metal or metalloid to those atoms."], "caution": "The crystal's structure or ground state is in some doubt; see the notes after the results.", "values": {"mean_charges_e": {"Sr": 1.45, "Ag": -0.26, "As": -1.19}, "mean_basin_volumes_Å3": {"Sr": 19.3, "Ag": 24.1, "As": 31.3}}, "structure": {"cell": {"a": 4.537, "c": 8.383}, "sites": [["Sr", "2a", 0, 0, 0], ["Ag", "2c", "1/3", "2/3", 0.25], ["As", "2d", "1/3", "2/3", 0.75]], "relaxed_in": "r²SCAN", "starting_structure": "a calculated one from the Open Quantum Materials Database"}, "ground_state": {"method": "r²SCAN", "program": "our DFT code", "energy_above_hull_meV_per_atom": 0, "magnetic_order": "none"}, "notes_on_the_results": {"notes": ["The remaining notes are on the crystal's structure and ground state.", "The crystal's relaxation began in space group Pnma with 12 atoms in the primitive cell, and ended within 0.03 Å of the higher symmetry of space group P6_3/mmc.", "Learned potentials relaxed some other structures of this formula and put them higher, and DFT didn't calculate them, so one may still be lower.", "In r²SCAN, a gap as narrow as this crystal's is often half the real one, or less."]}, "run_times": {"this_property": ["Our DFT code, r²SCAN single point with Bader charges (6 atoms, 320 k-points): 9 s on 4 vCPUs (AMD EPYC)."]}}